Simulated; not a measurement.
{"formula": "Ni3P", "space_group": "I-4", "property": "the bulk modulus, at the volume where the RPA's energy is least", "method": {"name": "the RPA on the bulk modulus, starting from the crystal as relaxed in r²SCAN", "program": "VASP 6.6.1; our DFT code", "by_quantity": ["bulk modulus: RPA"], "in_general": "Exact exchange plus correlation in the random-phase approximation (RPA), on r²SCAN's orbitals, at five volumes, without vibrations. The ground state's own method gives the curve's shape. Against measurements listed by Goldzak et al. (2022) and Levämäki et al. (2014), it missed on average by 2% for seven simple insulators, 4% for ten nonmagnetic transition metals and 7% for five soft metals. r²SCAN missed by 3, 8 and 6%. VASP gives the exchange and correlation energies, or our DFT code for a soft metal, and in a check the other repeats them. Our own scripts choose the cells, combine and extrapolate the runs, and fit the curve.", "caveats": ["The error is judged from the energies' scatter and their changes with the settings, and from the error of the volume, on which a modulus depends steeply. It leaves out the RPA's own error."]}, "notes": ["The error is judged from the energies' scatter and their changes with the settings, and from the error of the volume, on which a modulus depends steeply. It leaves out the RPA's own error. The calculations went as far as 64 k-points."], "structure": {"cell": {"a": 8.867, "c": 4.328}, "sites": [["Ni", "8g", 0.0328, 0.1344, 0.2264], ["Ni", "8g", 0.0767, 0.6118, 0.0083], ["Ni", "8g", 0.1674, 0.7204, 0.495], ["P", "8g", 0.0488, 0.215, 0.7308]], "relaxed_in": "r²SCAN", "starting_structure": "a measured one from the Crystallography Open Database"}, "values": {"bulk_modulus_by_the_RPA_in_GPa": 202}, "notes_on_the_results": {"notes": ["VASP calculated the energy by the RPA, with exact exchange, on r²SCAN's orbitals, at 8.71, 9.62, 10.63 and 11.75 Å³ per atom. The cell's shape changes as it does under a slight pressure in r²SCAN. At each volume, r²SCAN relaxed the atoms.", "Bulk modulus by the RPA: 202 ± 25 GPa, at zero pressure and without vibrations. That is at 10.94 Å³ per atom, where its energy is least.", "From the same cells r²SCAN gives 221 GPa, at its own 10.63 Å³ per atom, and 191 at the RPA's volume. The two methods' own moduli differ by no more than the error, so this doesn't settle which is the larger.", "At those volumes the RPA's energy lies 448, 129, 0 and 31 meV per atom above the lowest of them, and r²SCAN's figures are 354, 80, 0 and 67.", "A fifth volume, of 12.99 Å³ per atom, gave no energy. On the k-mesh that its cell needs, one of the RPA's runs could outlast the 20 hours on 32 vCPUs that a run is given here.", "r²SCAN's curve is scaled and tilted to fit the RPA's energies, which scatter about it by 3.9 meV per atom. The symmetry is kept, so nothing here tests whether the crystal is stable."], "on_the_method": {"uncertainty_of_the_calculation": {"bulk modulus": "25 GPa"}}}, "run_times": {"this_calculation": ["Our DFT code, r²SCAN relaxation in a fixed cell, 7 runs (16 atoms, 648 k-points): from 83 s (3 steps) to 6.4 min (6 steps) on 16 vCPUs, summing to 21 min."]}}